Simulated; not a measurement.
{"material": "monolayer WSe₂ on Ru(10-10)", "family": "contacts to monolayer semiconductors", "design": {"channel": "WSe2", "contact": "Ru", "face": "(10-10)"}, "system": "monolayer WSe₂ on Ru(10-10)", "channel": "WSe₂", "contact": "Ru", "contact_structure": "hcp", "contact_face": "(10-10)", "method": "One unstrained sheet on a slab of the contact, relaxed in r²SCAN+rVV10 by our DFT code, with 0.1 eV of Gaussian smearing, from a structure that the learned potential PET-MAD had chosen and relaxed. The free sheet's HSE06 band edges, with spin–orbit shifts from r²SCAN in VASP, are placed by the electrostatic potential at the sheet's innermost atoms. The values are the cells' weighted mean.", "check_against_measurements": {"summary": "Against published spectra of 18 monolayers on clean conductors (such as those of Bruix et al.), hole barriers were 0.20 eV off (root mean square, and 0.64 at worst), and the change from one channel to another 0.13 eV off, while three monolayer transistors' electron barriers (Xing et al. and Liu et al.) were 0.16 to 0.63 eV under the calculated ones. The change from one contact to another is much less sure: in those spectra it was 0.23 eV off, no better than predicting no change (0.20), and in devices, mostly of thicker flakes that were calculated as one sheet, it was 0.34 eV off against 0.42, a gain that rests on one laboratory's series, with only 5 of 14 large calculated changes measured at half their size or more. One more measured contact gave no result, as its relaxation didn't settle. A later comparison, with one spectrum each of MoSSe, WSSe, PtTe₂, phosphorene, arsenene and PbI₂ (such as that of Sakano et al.), was worse: their hole barriers were 0.38 eV off (0.73 for phosphorene), and a change of channel 0.41 eV, against 0.73 for predicting none. Beyond those, only the dichalcogenides of Mo and W, PtSe₂, InSe and GaSe were compared. The other properties, the metallic compounds and most of the other contacts weren't.", "properties": {"electron barrier": {"bar": "missed, with an error of 0.23 eV in a change of contact in spectra, against 0.20 for predicting no change, though it met the bar in devices and, over all the spectra, for a change of channel", "least_change_taken_as_resolved": "0.45 eV"}, "hole barrier": {"bar": "missed, with an error of 0.23 eV in a change of contact in spectra, against 0.20 for predicting no change, though it met the bar in devices and, over all the spectra, for a change of channel", "least_change_taken_as_resolved": "0.45 eV"}}, "failed": {"a barrier's change between two contacts, against spectra": "an error in a change of 0.23 eV, against a bar of 0.40 and 0.20 for predicting no change, though it beat that against devices"}}, "limits": "This is an ideal, clean and static contact to an undoped sheet, unlike a metal that is evaporated straight onto one. The free sheet's edges are moved rigidly, which leaves out the contact's screening of the gap and the mixing of their states. Barriers read from transistors can be far lower. Only pure Fe, Co and Ni have spin, and no charge density wave is looked for, though a contact's free top layer can relax into one. The sheet can shift one thin slab's work function by up to about 0.3 eV.", "caution": "Some of these results are doubtful; see the notes after them.", "definitions": "The electron barrier is the sheet's conduction edge less the Fermi level, and the hole barrier the Fermi level less its valence edge. The spacing is between the two facing planes of atoms. The work of separation parts the two without letting either relax.", "free_sheet": {"structure": "2H", "lattice_A": [3.299, 3.299], "ionisation_energy_eV": 5.229, "electron_affinity_eV": 3.48}, "values": {"electron_barrier_eV": 0.859, "hole_barrier_eV": 0.89, "work_function_of_slab_underside_eV": 4.827, "vacuum_level_change_on_adding_sheet_eV": -0.518, "rigid_work_of_separation_J_per_m2": 1.323, "spacing_between_outer_planes_A": 2.315}, "cells": [{"contact_thickness": "8 planes", "contact_strains": [0.0278, -0.0227], "area_A2": 103.66, "weight": 0.5, "values": {"electron_barrier_eV": 0.854, "hole_barrier_eV": 0.895, "work_function_of_slab_underside_eV": 4.806, "vacuum_level_change_on_adding_sheet_eV": -0.504, "rigid_work_of_separation_J_per_m2": 1.343, "spacing_between_outer_planes_A": 2.316}, "largest_force_eV_per_A": 0.023, "structure_from_learned_potential": {"cell_A": [[-1.649, 8.57, 0.0], [-11.546, -2.857, 0.0], [0.0, 0.0, 27.4]], "symbols": ["W", "Se", "Se", "W", "Se", "Se", "W", "Se", "Se", "W", "Se", "Se", "W", "Se", "Se", "W", "Se", "Se", "W", "Se", "Se", "W", "Se", "Se", "W", "Se", "Se", "W", "Se", "Se", "W", "Se", "Se", "Ru", "Ru", "Ru", "Ru", "Ru", "Ru", "Ru", "Ru", "Ru", "Ru", "Ru", "Ru", "Ru", "Ru", "Ru", "Ru", "Ru", "Ru", "Ru", "Ru", "Ru", "Ru", "Ru", "Ru", "Ru", "Ru", "Ru", "Ru", "Ru", "Ru", "Ru", "Ru", "Ru", "Ru", "Ru", "Ru", "Ru", "Ru", "Ru", "Ru", "Ru", "Ru", "Ru", "Ru", "Ru", "Ru", "Ru", "Ru", "Ru", "Ru", "Ru", "Ru", "Ru", "Ru", "Ru", "Ru", "Ru", "Ru", "Ru", "Ru", "Ru", "Ru", "Ru", "Ru", "Ru", "Ru", "Ru", "Ru", "Ru", "Ru", "Ru", "Ru"], "positions_A": [[-15.386, 1.627, 18.692], [-15.416, 3.529, 20.355], [-15.372, 3.503, 16.998], [-17.042, 4.439, 18.624], [-17.043, 6.371, 20.261], [-17.0, 6.334, 16.919], [-12.1, 1.627, 18.723], [-12.094, 3.524, 20.4], [-12.093, 3.504, 17.046], [-13.736, 4.452, 18.697], [-13.741, 6.389, 20.324], [-13.703, 6.331, 16.992], [-15.372, 7.339, 18.63], [-15.402, 9.208, 20.357], [-15.377, 9.292, 17.01], [-8.798, 1.618, 18.671], [-8.775, 3.503, 20.358], [-8.815, 3.515, 17.012], [-10.444, 4.45, 18.703], [-10.426, 6.387, 20.332], [-10.455, 6.321, 16.992], [-12.08, 7.327, 18.656], [-12.074, 9.22, 20.353], [-12.128, 9.263, 17.011], [-5.484, 1.63, 18.595], [-5.496, 3.489, 20.32], [-5.466, 3.584, 16.964], [-7.145, 4.458, 18.662], [-7.149, 6.374, 20.307], [-7.171, 6.326, 16.949], [-8.796, 7.309, 18.618], [-8.759, 9.225, 20.277], [-8.818, 9.22, 16.926], [-0.026, 0.035, 14.593], [-2.191, 4.384, 14.615], [-2.778, 0.327, 14.566], [-4.964, 4.707, 14.64], [-5.496, 0.628, 14.565], [-7.687, 5.123, 14.634], [-8.211, 0.938, 14.569], [-10.45, 5.463, 14.613], [-10.961, 1.239, 14.6], [-12.089, 3.49, 13.906], [-1.097, 2.221, 13.847], [-3.29, 6.646, 13.894], [-3.853, 2.54, 13.843], [-6.022, 6.966, 13.858], [-6.612, 2.868, 13.858], [-7.136, -1.273, 13.838], [-9.346, 3.189, 13.89], [-9.893, -0.95, 13.845], [-11.821, 5.555, 12.342], [-12.37, 1.428, 12.342], [-1.374, 0.159, 12.342], [-3.574, 4.603, 12.342], [-4.124, 0.476, 12.342], [-6.323, 4.92, 12.342], [-6.872, 0.794, 12.342], [-9.072, 5.238, 12.342], [-9.621, 1.111, 12.342], [-10.721, 3.333, 11.58], [-11.271, -0.794, 11.58], [-1.924, 6.507, 11.58], [-2.474, 2.381, 11.58], [-4.673, 6.825, 11.58], [-5.223, 2.698, 11.58], [-5.773, -1.428, 11.58], [-7.972, 3.016, 11.58], [-8.522, -1.111, 11.58], [-10.446, 5.396, 9.972], [-10.996, 1.27, 9.972], [-13.195, 5.714, 9.972], [-2.199, 4.444, 9.972], [-2.749, 0.317, 9.972], [-4.948, 4.761, 9.972], [-5.498, 0.635, 9.972], [-7.697, 5.079, 9.972], [-8.247, 0.952, 9.972], [-9.346, 3.174, 9.206], [-9.896, -0.952, 9.206], [-12.096, 3.492, 9.206], [-1.1, 2.222, 9.206], [-3.299, 6.666, 9.206], [-3.849, 2.539, 9.206], [-6.048, 6.983, 9.206], [-6.598, 2.857, 9.206], [-7.147, -1.27, 9.206], [-9.072, 5.238, 7.668], [-9.621, 1.111, 7.668], [-11.821, 5.555, 7.668], [-12.37, 1.428, 7.668], [-1.374, 0.159, 7.668], [-3.574, 4.603, 7.668], [-4.124, 0.476, 7.668], [-6.323, 4.92, 7.668], [-6.872, 0.794, 7.668], [-7.972, 3.016, 7.0], [-8.522, -1.111, 7.0], [-10.721, 3.333, 7.0], [-11.271, -0.794, 7.0], [-1.924, 6.507, 7.0], [-2.474, 2.381, 7.0], [-4.673, 6.825, 7.0], [-5.223, 2.698, 7.0], [-5.773, -1.428, 7.0]]}, "structure_after_dft": {"cell_A": [[-1.649, 8.57, 0.0], [-11.546, -2.857, 0.0], [0.0, 0.0, 27.4]], "symbols": ["W", "Se", "Se", "W", "Se", "Se", "W", "Se", "Se", "W", "Se", "Se", "W", "Se", "Se", "W", "Se", "Se", "W", "Se", "Se", "W", "Se", "Se", "W", "Se", "Se", "W", "Se", "Se", "W", "Se", "Se", "Ru", "Ru", "Ru", "Ru", "Ru", "Ru", "Ru", "Ru", "Ru", "Ru", "Ru", "Ru", "Ru", "Ru", "Ru", "Ru", "Ru", "Ru", "Ru", "Ru", "Ru", "Ru", "Ru", "Ru", "Ru", "Ru", "Ru", "Ru", "Ru", "Ru", "Ru", "Ru", "Ru", "Ru", "Ru", "Ru", "Ru", "Ru", "Ru", "Ru", "Ru", "Ru", "Ru", "Ru", "Ru", "Ru", "Ru", "Ru", "Ru", "Ru", "Ru", "Ru", "Ru", "Ru", "Ru", "Ru", "Ru", "Ru", "Ru", "Ru", "Ru", "Ru", "Ru", "Ru", "Ru", "Ru", "Ru", "Ru", "Ru", "Ru", "Ru", "Ru"], "positions_A": [[-15.375, 1.623, 18.663], [-15.403, 3.515, 20.319], [-15.361, 3.47, 16.91], [-17.01, 4.416, 18.58], [-17.036, 6.352, 20.203], [-16.971, 6.311, 16.864], [-12.087, 1.626, 18.692], [-12.085, 3.515, 20.358], [-12.088, 3.48, 16.968], [-13.73, 4.416, 18.652], [-13.735, 6.361, 20.271], [-13.69, 6.306, 16.959], [-15.364, 7.317, 18.586], [-15.389, 9.186, 20.309], [-15.363, 9.29, 16.983], [-8.786, 1.628, 18.618], [-8.77, 3.489, 20.32], [-8.812, 3.512, 16.919], [-10.432, 4.415, 18.658], [-10.418, 6.362, 20.279], [-10.455, 6.292, 16.967], [-12.074, 7.31, 18.621], [-12.053, 9.212, 20.3], [-12.126, 9.258, 16.974], [-5.466, 1.61, 18.528], [-5.489, 3.458, 20.264], [-5.456, 3.575, 16.934], [-7.148, 4.432, 18.624], [-7.134, 6.359, 20.251], [-7.158, 6.315, 16.919], [-8.79, 7.292, 18.579], [-8.747, 9.217, 20.212], [-8.824, 9.199, 16.868], [-0.038, 0.056, 14.596], [-2.187, 4.368, 14.637], [-2.789, 0.328, 14.561], [-4.974, 4.698, 14.687], [-5.494, 0.64, 14.568], [-7.71, 5.131, 14.702], [-8.19, 0.936, 14.566], [-10.468, 5.492, 14.626], [-10.947, 1.224, 14.608], [-12.099, 3.497, 13.979], [-1.098, 2.228, 13.861], [-3.296, 6.643, 13.935], [-3.86, 2.55, 13.864], [-6.034, 6.949, 13.876], [-6.62, 2.887, 13.877], [-7.128, -1.285, 13.858], [-9.356, 3.204, 13.941], [-9.892, -0.944, 13.858], [-11.821, 5.555, 12.348], [-12.37, 1.428, 12.348], [-1.374, 0.159, 12.348], [-3.574, 4.603, 12.348], [-4.124, 0.476, 12.348], [-6.323, 4.92, 12.348], [-6.872, 0.794, 12.348], [-9.072, 5.238, 12.348], [-9.621, 1.111, 12.348], [-10.721, 3.333, 11.612], [-11.271, -0.794, 11.612], [-1.924, 6.507, 11.612], [-2.474, 2.381, 11.612], [-4.673, 6.825, 11.612], [-5.223, 2.698, 11.612], [-5.773, -1.428, 11.612], [-7.972, 3.016, 11.612], [-8.522, -1.111, 11.612], [-10.446, 5.396, 9.999], [-10.996, 1.27, 9.999], [-13.195, 5.714, 9.999], [-2.199, 4.444, 9.999], [-2.749, 0.317, 9.999], [-4.948, 4.761, 9.999], [-5.498, 0.635, 9.999], [-7.697, 5.079, 9.999], [-8.247, 0.952, 9.999], [-9.346, 3.174, 9.229], [-9.896, -0.952, 9.229], [-12.096, 3.492, 9.229], [-1.1, 2.222, 9.229], [-3.299, 6.666, 9.229], [-3.849, 2.539, 9.229], [-6.048, 6.983, 9.229], [-6.598, 2.857, 9.229], [-7.147, -1.27, 9.229], [-9.072, 5.238, 7.693], [-9.621, 1.111, 7.693], [-11.821, 5.555, 7.693], [-12.37, 1.428, 7.693], [-1.374, 0.159, 7.693], [-3.574, 4.603, 7.693], [-4.124, 0.476, 7.693], [-6.323, 4.92, 7.693], [-6.872, 0.794, 7.693], [-7.972, 3.016, 7.005], [-8.522, -1.111, 7.005], [-10.721, 3.333, 7.005], [-11.271, -0.794, 7.005], [-1.924, 6.507, 7.005], [-2.474, 2.381, 7.005], [-4.673, 6.825, 7.005], [-5.223, 2.698, 7.005], [-5.773, -1.428, 7.005]]}}, {"contact_thickness": "10 planes", "contact_strains": [0.0278, -0.0227], "area_A2": 103.66, "weight": 0.5, "values": {"electron_barrier_eV": 0.865, "hole_barrier_eV": 0.885, "work_function_of_slab_underside_eV": 4.848, "vacuum_level_change_on_adding_sheet_eV": -0.533, "rigid_work_of_separation_J_per_m2": 1.303, "spacing_between_outer_planes_A": 2.314}, "largest_force_eV_per_A": 0.036, "structure_from_learned_potential": {"cell_A": [[-1.649, 8.57, 0.0], [-11.546, -2.857, 0.0], [0.0, 0.0, 29.739]], "symbols": ["W", "Se", "Se", "W", "Se", "Se", "W", "Se", "Se", "W", "Se", "Se", "W", "Se", "Se", "W", "Se", "Se", "W", "Se", "Se", "W", "Se", "Se", "W", "Se", "Se", "W", "Se", "Se", "W", "Se", "Se", "Ru", "Ru", "Ru", "Ru", "Ru", "Ru", "Ru", "Ru", "Ru", "Ru", "Ru", "Ru", "Ru", "Ru", "Ru", "Ru", "Ru", "Ru", "Ru", "Ru", "Ru", "Ru", "Ru", "Ru", "Ru", "Ru", "Ru", "Ru", "Ru", "Ru", "Ru", "Ru", "Ru", "Ru", "Ru", "Ru", "Ru", "Ru", "Ru", "Ru", "Ru", "Ru", "Ru", "Ru", "Ru", "Ru", "Ru", "Ru", "Ru", "Ru", "Ru", "Ru", "Ru", "Ru", "Ru", "Ru", "Ru", "Ru", "Ru", "Ru", "Ru", "Ru", "Ru", "Ru", "Ru", "Ru", "Ru", "Ru", "Ru", "Ru", "Ru", "Ru", "Ru", "Ru", "Ru", "Ru", "Ru", "Ru", "Ru", "Ru", "Ru", "Ru", "Ru", "Ru", "Ru", "Ru", "Ru", "Ru", "Ru", "Ru"], "positions_A": [[-15.386, 1.625, 21.033], [-15.415, 3.527, 22.695], [-15.371, 3.501, 19.34], [-17.042, 4.438, 20.966], [-17.042, 6.369, 22.602], [-17.0, 6.332, 19.261], [-12.099, 1.625, 21.063], [-12.093, 3.521, 22.739], [-12.092, 3.502, 19.386], [-13.735, 4.45, 21.038], [-13.741, 6.387, 22.665], [-13.703, 6.33, 19.332], [-15.372, 7.337, 20.97], [-15.401, 9.206, 22.698], [-15.377, 9.289, 19.35], [-8.798, 1.616, 21.012], [-8.775, 3.502, 22.699], [-8.814, 3.514, 19.353], [-10.444, 4.449, 21.044], [-10.426, 6.386, 22.672], [-10.455, 6.32, 19.332], [-12.08, 7.325, 20.996], [-12.073, 9.218, 22.693], [-12.127, 9.261, 19.352], [-5.484, 1.628, 20.937], [-5.496, 3.487, 22.661], [-5.466, 3.582, 19.306], [-7.144, 4.456, 21.002], [-7.148, 6.372, 22.648], [-7.171, 6.324, 19.29], [-8.795, 7.307, 20.959], [-8.759, 9.223, 22.618], [-8.818, 9.219, 19.268], [-0.026, 0.035, 16.932], [-2.192, 4.386, 16.954], [-2.778, 0.327, 16.905], [-4.964, 4.708, 16.978], [-5.496, 0.628, 16.904], [-7.687, 5.123, 16.972], [-8.21, 0.939, 16.908], [-10.45, 5.462, 16.951], [-10.96, 1.24, 16.938], [-12.089, 3.491, 16.243], [-1.097, 2.221, 16.184], [-3.289, 6.648, 16.232], [-3.853, 2.54, 16.181], [-6.023, 6.966, 16.195], [-6.612, 2.868, 16.196], [-7.136, -1.273, 16.176], [-9.345, 3.189, 16.228], [-9.893, -0.95, 16.183], [-11.821, 5.555, 14.682], [-12.37, 1.428, 14.682], [-1.374, 0.159, 14.682], [-3.574, 4.603, 14.682], [-4.124, 0.476, 14.682], [-6.323, 4.92, 14.682], [-6.872, 0.794, 14.682], [-9.072, 5.238, 14.682], [-9.621, 1.111, 14.682], [-10.721, 3.333, 13.915], [-11.271, -0.794, 13.915], [-1.924, 6.507, 13.915], [-2.474, 2.381, 13.915], [-4.673, 6.825, 13.915], [-5.223, 2.698, 13.915], [-5.773, -1.428, 13.915], [-7.972, 3.016, 13.915], [-8.522, -1.111, 13.915], [-10.446, 5.396, 12.322], [-10.996, 1.27, 12.322], [-13.195, 5.714, 12.322], [-2.199, 4.444, 12.322], [-2.749, 0.317, 12.322], [-4.948, 4.761, 12.322], [-5.498, 0.635, 12.322], [-7.697, 5.079, 12.322], [-8.247, 0.952, 12.322], [-9.346, 3.174, 11.564], [-9.896, -0.952, 11.564], [-12.096, 3.492, 11.564], [-1.1, 2.222, 11.564], [-3.299, 6.666, 11.564], [-3.849, 2.539, 11.564], [-6.048, 6.983, 11.564], [-6.598, 2.857, 11.564], [-7.147, -1.27, 11.564], [-9.072, 5.238, 9.975], [-9.621, 1.111, 9.975], [-11.821, 5.555, 9.975], [-12.37, 1.428, 9.975], [-1.374, 0.159, 9.975], [-3.574, 4.603, 9.975], [-4.124, 0.476, 9.975], [-6.323, 4.92, 9.975], [-6.872, 0.794, 9.975], [-7.972, 3.016, 9.205], [-8.522, -1.111, 9.205], [-10.721, 3.333, 9.205], [-11.271, -0.794, 9.205], [-1.924, 6.507, 9.205], [-2.474, 2.381, 9.205], [-4.673, 6.825, 9.205], [-5.223, 2.698, 9.205], [-5.773, -1.428, 9.205], [-7.697, 5.079, 7.667], [-8.247, 0.952, 7.667], [-10.446, 5.396, 7.667], [-10.996, 1.27, 7.667], [-13.195, 5.714, 7.667], [-2.199, 4.444, 7.667], [-2.749, 0.317, 7.667], [-4.948, 4.761, 7.667], [-5.498, 0.635, 7.667], [-6.598, 2.857, 7.0], [-7.147, -1.27, 7.0], [-9.346, 3.174, 7.0], [-9.896, -0.952, 7.0], [-12.096, 3.492, 7.0], [-1.1, 2.222, 7.0], [-3.299, 6.666, 7.0], [-3.849, 2.539, 7.0], [-6.048, 6.983, 7.0]]}, "structure_after_dft": {"cell_A": [[-1.649, 8.57, 0.0], [-11.546, -2.857, 0.0], [0.0, 0.0, 29.739]], "symbols": ["W", "Se", "Se", "W", "Se", "Se", "W", "Se", "Se", "W", "Se", "Se", "W", "Se", "Se", "W", "Se", "Se", "W", "Se", "Se", "W", "Se", "Se", "W", "Se", "Se", "W", "Se", "Se", "W", "Se", "Se", "Ru", "Ru", "Ru", "Ru", "Ru", "Ru", "Ru", "Ru", "Ru", "Ru", "Ru", "Ru", "Ru", "Ru", "Ru", "Ru", "Ru", "Ru", "Ru", "Ru", "Ru", "Ru", "Ru", "Ru", "Ru", "Ru", "Ru", "Ru", "Ru", "Ru", "Ru", "Ru", "Ru", "Ru", "Ru", "Ru", "Ru", "Ru", "Ru", "Ru", "Ru", "Ru", "Ru", "Ru", "Ru", "Ru", "Ru", "Ru", "Ru", "Ru", "Ru", "Ru", "Ru", "Ru", "Ru", "Ru", "Ru", "Ru", "Ru", "Ru", "Ru", "Ru", "Ru", "Ru", "Ru", "Ru", "Ru", "Ru", "Ru", "Ru", "Ru", "Ru", "Ru", "Ru", "Ru", "Ru", "Ru", "Ru", "Ru", "Ru", "Ru", "Ru", "Ru", "Ru", "Ru", "Ru", "Ru", "Ru", "Ru", "Ru"], "positions_A": [[-15.38, 1.618, 21.002], [-15.406, 3.514, 22.655], [-15.368, 3.467, 19.251], [-17.016, 4.418, 20.922], [-17.04, 6.353, 22.544], [-16.971, 6.315, 19.204], [-12.093, 1.628, 21.033], [-12.088, 3.518, 22.696], [-12.093, 3.48, 19.308], [-13.732, 4.415, 20.99], [-13.738, 6.361, 22.612], [-13.692, 6.312, 19.3], [-15.366, 7.32, 20.93], [-15.393, 9.188, 22.652], [-15.367, 9.285, 19.321], [-8.789, 1.633, 20.954], [-8.774, 3.496, 22.654], [-8.813, 3.522, 19.259], [-10.438, 4.423, 20.995], [-10.42, 6.365, 22.621], [-10.458, 6.306, 19.307], [-12.077, 7.315, 20.966], [-12.055, 9.218, 22.639], [-12.132, 9.259, 19.313], [-5.472, 1.61, 20.868], [-5.495, 3.46, 22.603], [-5.461, 3.572, 19.273], [-7.149, 4.443, 20.962], [-7.137, 6.364, 22.595], [-7.16, 6.325, 19.255], [-8.791, 7.297, 20.922], [-8.754, 9.221, 22.553], [-8.828, 9.201, 19.205], [-0.041, 0.046, 16.939], [-2.182, 4.382, 16.975], [-2.792, 0.322, 16.901], [-4.961, 4.722, 17.03], [-5.493, 0.635, 16.907], [-7.721, 5.104, 17.044], [-8.186, 0.947, 16.906], [-10.474, 5.474, 16.972], [-10.942, 1.238, 16.949], [-12.1, 3.5, 16.275], [-1.095, 2.229, 16.183], [-3.298, 6.645, 16.237], [-3.855, 2.55, 16.187], [-6.048, 6.949, 16.198], [-6.602, 2.885, 16.196], [-7.136, -1.287, 16.184], [-9.357, 3.204, 16.24], [-9.896, -0.946, 16.18], [-11.821, 5.555, 14.684], [-12.37, 1.428, 14.684], [-1.374, 0.159, 14.684], [-3.574, 4.603, 14.684], [-4.124, 0.476, 14.684], [-6.323, 4.92, 14.684], [-6.872, 0.794, 14.684], [-9.072, 5.238, 14.684], [-9.621, 1.111, 14.684], [-10.721, 3.333, 13.932], [-11.271, -0.794, 13.932], [-1.924, 6.507, 13.932], [-2.474, 2.381, 13.932], [-4.673, 6.825, 13.932], [-5.223, 2.698, 13.932], [-5.773, -1.428, 13.932], [-7.972, 3.016, 13.932], [-8.522, -1.111, 13.932], [-10.446, 5.396, 12.349], [-10.996, 1.27, 12.349], [-13.195, 5.714, 12.349], [-2.199, 4.444, 12.349], [-2.749, 0.317, 12.349], [-4.948, 4.761, 12.349], [-5.498, 0.635, 12.349], [-7.697, 5.079, 12.349], [-8.247, 0.952, 12.349], [-9.346, 3.174, 11.575], [-9.896, -0.952, 11.575], [-12.096, 3.492, 11.575], [-1.1, 2.222, 11.575], [-3.299, 6.666, 11.575], [-3.849, 2.539, 11.575], [-6.048, 6.983, 11.575], [-6.598, 2.857, 11.575], [-7.147, -1.27, 11.575], [-9.072, 5.238, 10.002], [-9.621, 1.111, 10.002], [-11.821, 5.555, 10.002], [-12.37, 1.428, 10.002], [-1.374, 0.159, 10.002], [-3.574, 4.603, 10.002], [-4.124, 0.476, 10.002], [-6.323, 4.92, 10.002], [-6.872, 0.794, 10.002], [-7.972, 3.016, 9.236], [-8.522, -1.111, 9.236], [-10.721, 3.333, 9.236], [-11.271, -0.794, 9.236], [-1.924, 6.507, 9.236], [-2.474, 2.381, 9.236], [-4.673, 6.825, 9.236], [-5.223, 2.698, 9.236], [-5.773, -1.428, 9.236], [-7.697, 5.079, 7.704], [-8.247, 0.952, 7.704], [-10.446, 5.396, 7.704], [-10.996, 1.27, 7.704], [-13.195, 5.714, 7.704], [-2.199, 4.444, 7.704], [-2.749, 0.317, 7.704], [-4.948, 4.761, 7.704], [-5.498, 0.635, 7.704], [-6.598, 2.857, 6.994], [-7.147, -1.27, 6.994], [-9.346, 3.174, 6.994], [-9.896, -0.952, 6.994], [-12.096, 3.492, 6.994], [-1.1, 2.222, 6.994], [-3.299, 6.666, 6.994], [-3.849, 2.539, 6.994], [-6.048, 6.983, 6.994]]}}], "notes_on_the_results": {"notes": ["the sheet is chemically bound, by over 1 J/m², so mixed states may lie in its gap, and the barriers only say where the free sheet's edges would lie"]}, "run_times": ["starting structure from the learned potential PET-MAD, 2 runs (105 to 123 atoms): 76 to 80 s each on 16 vCPUs (AMD EPYC).", "r²SCAN+rVV10 relaxation in our DFT code, 2 runs (105 to 123 atoms): 342 to 913 s each on 60 vCPUs (AMD EPYC).", "r²SCAN+rVV10 single point in our DFT code, 2 runs (105 to 123 atoms): 226 to 282 s each on 60 vCPUs (AMD EPYC, Intel Xeon).", "r²SCAN+rVV10 single points on the whole and its two parts in our DFT code, 2 runs (105 to 123 atoms): 139 to 303 s each on 60 vCPUs (AMD EPYC)."]}